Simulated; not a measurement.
{"material": "amorphous Ti₈₈Zr₁₂ oxide", "nominal_atomic_percent": {"O": 66.67, "Ti": 29.33, "Zr": 4.0}, "how_its_cells_were_made": "The learned potential PET-MAD-S 1.6 cooled 6 melts of about 99 atoms (starting temperature 2800 to 3000 K) at 62 to 67 K/ps, with its pressure corrected to DFT's, to 45% of their starting temperature, and then to 300 K in a few ps. VASP, in r²SCAN+rVV10 without spin, then relaxed each glass's atoms and volume at 0 K. Springs kept the hot anions from pairing. So fast a quench leaves more disorder than a real glass has, and the composition may really crystallise or unmix.", "cell": "Number 5 of 6. One cell's values scatter about the glass's.", "atoms_in_the_cell": {"O": 66, "Ti": 29, "Zr": 4}, "structure": {"method": "A learned potential's quench, last relaxed in r²SCAN+rVV10 by our DFT code.", "cubic_cell_side_angstrom": 10.388, "positions_angstrom": {"O": [[0.01, 8.76, 1.15], [2.56, 5.48, 6.65], [6.35, 8.84, 7.81], [1.26, 3.2, 6.77], [1.62, 7.32, 2.22], [7.12, 8.49, 0.08], [6.67, 2.04, 0.9], [9.47, 7.0, 3.61], [8.72, 4.03, 6.69], [10.33, 4.32, 4.65], [8.24, 10.13, 1.49], [4.57, 1.84, 4.11], [4.05, 3.99, 10.18], [4.42, 5.81, 4.63], [10.37, 5.29, 1.56], [7.78, 5.57, 1.73], [2.27, 0.99, 0.05], [2.89, 3.8, 4.17], [1.55, 6.27, 4.51], [4.02, 5.96, 1.82], [0.31, 0.62, 6.82], [5.37, 0.01, 1.95], [9.07, 2.16, 8.4], [3.17, 2.4, 8.63], [7.8, 4.92, 4.47], [1.02, 7.99, 9.32], [4.5, 5.45, 8.36], [3.71, 8.15, 3.63], [6.28, 2.9, 8.73], [9.21, 7.08, 10.16], [4.16, 7.92, 6.36], [1.2, 9.02, 4.26], [2.57, 9.1, 0.77], [7.12, 1.26, 3.43], [9.37, 9.25, 5.24], [3.91, 2.09, 1.61], [5.93, 5.87, 0.25], [8.57, 4.17, 9.93], [4.03, 3.07, 6.44], [0.98, 7.86, 6.67], [0.95, 3.41, 9.95], [0.13, 5.63, 8.25], [2.53, 10.14, 8.06], [9.04, 6.91, 6.32], [6.16, 7.19, 3.03], [8.97, 8.87, 8.1], [6.26, 9.45, 4.88], [2.14, 5.94, 10.38], [0.04, 0.34, 2.89], [4.01, 7.69, 9.35], [1.57, 2.86, 1.98], [4.83, 10.3, 9.88], [4.64, 0.54, 6.61], [1.92, 1.31, 4.88], [7.45, 6.0, 8.26], [9.31, 1.95, 0.78], [9.29, 1.59, 4.66], [6.56, 7.03, 5.73], [7.65, 0.44, 6.63], [6.61, 2.68, 5.4], [2.64, 0.23, 2.7], [10.25, 0.01, 9.52], [9.09, 3.28, 2.79], [5.77, 4.76, 6.43], [5.67, 3.89, 3.0], [7.71, 0.45, 9.47]], "Ti": [[4.2, 6.13, 6.58], [9.05, 5.39, 3.05], [0.16, 0.26, 4.9], [1.57, 9.76, 9.6], [4.66, 3.58, 8.29], [1.33, 9.27, 2.41], [3.0, 6.57, 3.3], [1.67, 4.52, 5.34], [7.76, 5.86, 10.07], [8.94, 9.09, 0.0], [7.54, 5.54, 6.5], [0.16, 7.62, 5.03], [6.49, 10.13, 0.4], [6.17, 0.88, 5.54], [3.98, 6.09, 10.13], [5.9, 5.63, 2.15], [5.74, 1.99, 2.47], [3.71, 0.15, 1.08], [5.36, 7.87, 4.49], [9.18, 0.42, 7.87], [7.72, 2.4, 9.77], [10.36, 3.4, 1.26], [0.74, 6.84, 0.62], [8.74, 3.35, 4.94], [2.78, 2.02, 3.34], [8.81, 1.23, 2.51], [10.25, 7.37, 7.94], [2.68, 2.82, 0.12], [5.04, 3.74, 4.95]], "Zr": [[7.67, 8.63, 6.38], [10.33, 3.74, 8.17], [2.65, 1.47, 6.86], [4.5, 9.17, 8.04]]}}, "density": {"method": "The volume that VASP's r²SCAN+rVV10 gave after the learned potential's quench.", "known_error": "It was 4% from the measured density (root mean square) in 45 oxide glasses and dense films.", "g_per_cm3": 4.16}, "thermal_conductivity": {"method": "Calculated by the harmonic theory of Allen and Feldman, in r²SCAN+rVV10 without spin, by our plane-wave PAW DFT code. That relaxed the cell's atoms again at its volume, to 0.003 eV/Å, and found its force constants by perturbation theory, at 500 eV and Γ. They were interpolated to 4×4×4 wavevectors, with the long-ranged forces of the Born charges. A mode's diffusivity sums its couplings to the others by the heat flux, and we gave that sum's delta function a Gaussian's standard deviation of 1.2 meV, which is four spacings of the lower half of the modes. The modes have Bose–Einstein statistics, and the structure is frozen at every temperature. Anharmonicity, the long free paths of sound waves, any electrons' heat and a film's interfaces are left out.", "known_error": "It usually reads low, and it failed its check on films. For about 55 bulk oxide glasses at room temperature, it gave a median 0.8 of the measured value, and 0.65 to 1.1 for eight in ten. About a quarter of those were measured as diffusivities, which we multiplied by our own heat capacities. For 19 oxide and nitride films the median was 0.8 too, but that range was 0.5 to 1.6, and it predicted the changes between one laboratory's films no better than assuming none. In–Zn and In–Ga–Zn oxides read 0.45 to 0.75, and no oxide of Hf or Zr could be checked. Other temperatures are nearly unchecked, and the cold values can be much lower still, as Si₃N₄'s was at 100 K.", "at_300_k_w_per_m_k": 1.23, "along_x_y_and_z_at_300_k_w_per_m_k": [1.26, 1.18, 1.24], "by_temperature_w_per_m_k": {"100 K": 0.536, "150 K": 0.799, "200 K": 0.992, "250 K": 1.13, "300 K": 1.23, "400 K": 1.35, "500 K": 1.42, "600 K": 1.46}}, "dielectric_response": {"method": "Perturbation theory in r²SCAN+rVV10 by our DFT code, on a shifted 2×2×2 mesh, with the ions' part from the harmonic modes at Γ. One soft mode can dominate that part in a cell.", "known_error": "These weren't themselves checked against measurements. In 356 oxide cells both constants were a median 2% above those of a method in VASP, whose static constant erred by about 25% against measured oxides. That one was 1.6 to 1.8 times too high for five of nine films with much La or Zr, and only 0.4 to 0.6 of the four highest measured constants, those of Nb₂O₅, SrTa₂O₆, LaLuO₃ and a bismuth borate.", "electronic_dielectric_constant": 5.65, "static_dielectric_constant": 33.3, "mean_born_charges_e": {"O": -2.71, "Ti": 5.38, "Zr": 5.73}}, "run_times": ["r²SCAN+rVV10 relaxation, perturbation theory with a field and Allen–Feldman sums in our DFT code (99 atoms): 473 s on 16 vCPUs (AMD EPYC)."]}